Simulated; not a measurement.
{"formula": "Rb3AgCu2Cl8", "space_group": "C2/m", "property": "Bader charges", "method": {"name": "r²SCAN+U+rVV10 (U = 3 eV on Cu), with Bader's analysis of the density", "program": "our DFT code", "known_error": "In our tests on over 100 crystals, our DFT code's and VASP's mean charges of an element differed by 0.01 e in the median, and by about 0.3 e at most, in perchlorates, where our DFT code's match a calculation with all the electrons."}, "notes": ["A Bader charge is not an oxidation state: in a salt it's usually smaller, and in an alloy it also counts how the atoms share the space.", "Our own script averages the atoms' charges, and gives any maximum of the density on a bond between two like atoms of a non-metal or metalloid to those atoms.", "The remaining notes are on the crystal's structure and ground state.", "In our tests on five chlorides and bromides, the gap in r²SCAN with a U was up to 1.5 eV too narrow.", "r²SCAN+U+rVV10 can choose the wrong magnetic order, or give one to a crystal that really has none.", "Where Cu is beyond divalent, the gap and the moments can be false: r²SCAN with a U gave both to LaCuO₃, whose films are paramagnetic metals (Wang et al., arXiv:2504.07369, 2025)."], "structure": {"cell": {"a": 12.15, "b": 7.015, "c": 9.048, "beta": 90.39}, "sites": [["Rb", "2a", 0, 0, 0], ["Rb", "4i", 0.3338, 0, 0.3817], ["Ag", "2c", 0, 0, 0.5], ["Cu", "4i", 0.3369, 0, 0.8084], ["Cl", "4i", 0.1634, 0, 0.6689], ["Cl", "4i", 0.292, 0, 0.0393], ["Cl", "8j", 0.0799, 0.2614, 0.3076]], "relaxed_in": "r²SCAN+U+rVV10 (U = 3 eV on Cu)", "starting_structure": "a calculated one from the Alexandria database"}, "values": {"mean_charges_e": {"Rb": 0.88, "Ag": 0.72, "Cu": 0.9, "Cl": -0.65}, "mean_basin_volumes_Å3": {"Rb": 28.3, "Ag": 17.5, "Cu": 13.8, "Cl": 31.6}}, "ground_state": {"method": "r²SCAN+U+rVV10", "program": "our DFT code", "energy_above_hull_meV_per_atom": 54, "magnetic_order": "antiferromagnetic"}, "notes_on_the_results": {"notes": ["The remaining notes are on the crystal's structure and ground state.", "The crystal's relaxation began in space group P-3m1 with 14 atoms in the primitive cell, and didn't keep that symmetry."]}, "run_times": {"this_property": ["Our DFT code, r²SCAN+U+rVV10 single point with Bader charges (28 atoms, 48 k-points, spin-polarised): 96 s on 16 vCPUs (AMD EPYC)."]}}